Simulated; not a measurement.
{"formula": "Ta4Ni2N", "space_group": "Fd-3m", "property": "pair of antisites", "of": {"defect": "Ni and Ta on each other's sites", "charge": 0}, "method": {"name": "r²SCAN supercell, relaxed in a fixed cell", "program": "dft", "known_error": "It wasn't checked against measurement; in our tests larger cells changed it by up to 0.52 eV, and may change it by more where the two atoms aren't neighbours or leave their sites."}, "notes": ["Two nearby atoms of unlike elements, from among Ni and Ta, were exchanged in a supercell of 56 atoms that repeats every 8.2 Å, and all atoms were relaxed in the fixed cell.", "An element's sites are numbered in the order in which the structure lists them.", "The values leave out spin–orbit coupling."], "structure": {"origin_choice": 2, "cell": {"a": 11.537}, "sites": [["Ta", "16c", 0, 0, 0], ["Ta", "48f", 0.441, 0.125, 0.125], ["Ni", "32e", 0.205, 0.205, 0.205], ["N", "16d", 0.5, 0.5, 0.5]], "relaxed_in": "r²SCAN", "starting_structure": "a calculated one from the Materials Project"}, "values": {"energy_to_exchange_two_nearby_atoms_eV": 1.98}, "ground_state": {"method": "r²SCAN", "program": "dft", "energy_above_hull_meV_per_atom": 0, "magnetic_order": "none"}, "notes_on_the_results": {"notes": ["The cheapest pair is Ni–Ta1 (2.48 Å), whose exchange takes 1.98 eV.", "The mean distance to the atoms that were nearest to each site goes from 2.54 to 2.61 Å with Ta on Ni's site (4 Ni and 2 Ta, which end at 2.46 to 2.70 Å) and from 2.48 to 2.41 Å with Ni on Ta1's site (1 Ta and 5 Ni).", "A learned potential (PET-OMat) gave DFT its first guess, and found no other low minimum by pushing the atoms around this pair, leaving aside any in which it goes back. Further pairs were relaxed only with that potential, which puts Ni–Ta2 (2.78 Å) and Ni–Ta2 (3.02 Å) higher, though it can misrank them."]}, "run_times": {"this_property": ["The learned potential PET-OMat, relaxations of a supercell with an antisite pair (56 atoms, 3 defect positions): 22 s on 16 vCPUs (AMD EPYC).", "r²SCAN relaxation in a fixed cell, 2 runs (56 atoms, 25 k-points, 5 steps): 35 s to 2.6 min each on 16 vCPUs.", "r²SCAN single point, 3 runs (56 atoms): from 3.5 min (25 k-points, spin-polarised) to 7.1 min (196 k-points) on 16 vCPUs (Intel Xeon), summing to 17 min.", "r²SCAN single point (28 atoms, 392 k-points): 8 s on one H100 GPU.", "r²SCAN single point (28 atoms, 50 k-points): 14 s on 4 vCPUs (AMD EPYC).", "Together these used 5.4 vCPU-hours and 8 s of an H100.", "Its runs, timed or not, include those on the perfect crystal."]}}